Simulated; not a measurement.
{"formula": "Mg3MnIr2", "space_group": "Fd-3m", "property": "magnetic moments under pressure", "method": {"name": "r²SCAN, from cells of slightly less and more volume with the shape and atoms relaxed, at 0 K", "program": "dft", "known_error": "In our tests of r²SCAN on three strongly magnetic metals, the net moment's fall with pressure was within 12% of the measured one in two of them, but three times too small in YFe₂, and in 29 crystals whose d ln m/d ln V was 1 or more, another meta-GGA found no magnetic order in half, and typically differed by a factor of two in the rest."}, "notes": ["The values leave out spin–orbit coupling.", "The remaining notes are on the crystal's structure and ground state.", "r²SCAN can give a metal moments that are too large, or that the real one lacks, and can choose the wrong order."], "values": {"log_moment_slope_with_log_volume": 0.57, "hydrostatic_bulk_modulus_GPa": 105}, "structure": {"origin_choice": 2, "cell": {"a": 11.76}, "sites": [["Mg", "48f", 0.423, 0.125, 0.125], ["Mn", "16c", 0, 0, 0], ["Ir", "32e", 0.2092, 0.2092, 0.2092]], "relaxed_in": "r²SCAN", "starting_structure": "a guess, made by putting other elements into another crystal's structure, and relaxing or resizing it with learned potentials"}, "ground_state": {"method": "r²SCAN", "program": "dft", "energy_above_hull_meV_per_atom": 0, "magnetic_order": "antiferromagnetic"}, "notes_on_the_results": {"notes": ["With 2% less and more volume (steps of 0.02 in ln V), and the shape and atoms relaxed, in the same magnetic order, the pressure changes by +2.21 and −1.98 GPa, which is a bulk modulus of 105 GPa.", "The integral of the spin density's size, which is 0.70 μB per atom, changes by −1.15% when squeezed and by +1.13% when stretched, so d ln m/d ln V is 0.57."]}, "run_times": {"this_property": ["r²SCAN relaxation in a fixed cell, 5 runs (48 atoms, 108 k-points, spin-polarised): from 3.5 min (3 steps) to 5.2 min (4 steps) on 16 vCPUs (Intel Xeon), summing to 21 min."]}}